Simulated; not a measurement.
{"formula": "Mn5Ru", "space_group": "Cmmm", "property": "Mössbauer parameters", "of": {"nucleus": "99Ru"}, "method": {"name": "r²SCAN", "program": "dft", "known_error": "In our tests its isomer shifts missed 11 measured ones by 0.06 mm/s on average, of a range of 1.9."}, "notes": ["The parameters are for atoms at rest. Velocities are for the γ ray of 89.4 keV. The coupling is eQVzz, for the excited level's tabulated quadrupole moment Q of +231 mb (Stone, IAEA, INDC(NDS)-0833, 2021).", "The hyperfine field rests on the calculated magnetic order, leaves out its orbital and dipolar parts, which can be as large, and isn't given as a value. In our tests on two oxides, with parallel spins, it was 0.9 and 2.9 times the measured one.", "The isomer shift is against Ru metal, from the density at the nucleus by a straight line that is fitted to the measured shifts of 11 sites. Four of those are complex ions, which we calculated in salts of our own choice. We haven't compared this nucleus's calculated couplings with measured ones.", "The gradients are those of the magnetic state, whose order, uneven filling of the orbitals or slight distortion can give a site a gradient or an asymmetry that the structure's symmetry forbids.", "The remaining notes are on the crystal's structure and ground state.", "r²SCAN can give a metal moments that are too large, or that the real one lacks, and can choose the wrong order.", "r²SCAN's large moments on Mn made several metals' volumes over 5% too large in our tests."], "caution": "The crystal's structure or ground state is in some doubt; see the notes after the results.", "structure": {"cell": {"a": 4.106, "b": 10.138, "c": 4.086}, "sites": [["Mn", "2a", 0, 0, 0], ["Mn", "4i", 0, 0.3333, 0], ["Mn", "4j", 0, 0.1671, 0.5], ["Ru", "2c", 0.5, 0, 0.5]], "relaxed_in": "r²SCAN", "starting_structure": "a calculated one from the Alexandria database"}, "values": {"sites": {"Ru": {"isomer_shift_mm_per_s": -0.14, "quadrupole_coupling_mm_per_s": -0.05, "Vzz_1e21_V_per_m2": -0.7, "asymmetry": 0.66, "Vzz_axis": "along c", "contact_hyperfine_field_T": null}}}, "ground_state": {"method": "r²SCAN", "program": "dft", "energy_above_hull_meV_per_atom": 9, "magnetic_order": "antiferromagnetic"}, "notes_on_the_results": {"notes": ["At Ru the calculation gives a contact hyperfine field of size 48.5 T.", "By Löwdin's projections, Ru's d orbitals hold 7.70 electrons, and dxy + dx²−y² − (dxz + dyz)/2 − dz² is −0.02, with z along the axis of Vzz. These counts move charge from anions to cations, so they compare only between sites with like neighbours, and to about 0.03 electron. A positive imbalance makes Vzz more positive, but uneven p orbitals, which aren't counted, often outweigh it.", "The remaining notes are on the crystal's structure and ground state.", "The crystal's relaxation moved far from the starting structure."]}, "run_times": {"this_property": ["r²SCAN single point with electric field gradients, 2 runs (12 atoms, spin-polarised): 35 s (504 k-points) and 61 s (1,170 k-points) on 16 vCPUs (AMD EPYC).", "r²SCAN single point (12 atoms, 504 k-points, spin-polarised): 40 s on 16 vCPUs (AMD EPYC).", "Together these used 36 vCPU-minutes."]}}